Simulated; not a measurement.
{"formula": "Cs2VBr2Cl4", "space_group": "I4/mmm", "property": "magnetic ground state among collinear orders", "method": {"name": "r²SCAN+U+rVV10 (U = 1 eV on V)", "program": "dft", "known_error": "On oxides and halides with a U in our tests, it told rightly whether a magnet has a net moment or is an antiferromagnet in 158 of 184, missed measured ordered moments by 0.3 μB on average, and gave an order to 10 of 11 that really have none. Its competing phases and elements may have used any of our builds. Put on one zero, their energies agreed within 0.13 meV per atom in nine of ten, but about one magnetic run in fifty ended in another state."}, "notes": ["The moments are spins alone, and a site's is that within a sphere whose radius is about 0.4 of its atom's shortest bond.", "In our tests on five chlorides and bromides, the gap in r²SCAN with a U was up to 1.5 eV too narrow.", "A U can give moments to a compound with one d electron that really has none, as it does the metal SrVO₃, and VO₂, whose ions really pair."], "caution": "Some of these results are doubtful; see the notes after them.", "structure": {"cell": {"a": 7.335, "c": 10.101}, "sites": [["Cs", "4d", 0, 0.5, 0.25], ["V", "2a", 0, 0, 0], ["Br", "4e", 0, 0, 0.2486], ["Cl", "8h", 0.2231, 0.2231, 0]], "relaxed_in": "r²SCAN+U+rVV10 (U = 1 eV on V)", "starting_structure": "a calculated one from the Alexandria database"}, "values": {"magnetic_order": "ferromagnetic", "kind_of_order_is_decided_in_this_method": false, "net_moment_μB_per_formula_unit": 1.0, "magnetisation_T": 0.043, "site_moments_μB": {"V": 0.99}, "list_of_orders": [{"order": "parallel spins", "energy_meV_per_magnetic_atom": 0}, {"order": "spins opposed in half of the V–V pairs at 7.24 Å and all at 7.34 Å", "energy_meV_per_magnetic_atom": 0.4}, {"order": "spins opposed in half of the V–V pairs at 7.24 Å and half at 7.34 Å", "energy_meV_per_magnetic_atom": 0.4}, {"order": "spins opposed in all of the V–V pairs at 7.24 Å and none at 7.34 Å", "energy_meV_per_magnetic_atom": 0.9}]}, "ground_state": {"method": "r²SCAN+U+rVV10", "program": "dft", "energy_above_hull_meV_per_atom": 14}, "notes_on_the_results": {"notes": ["By their coarse meshes of k-points, the list's energies can be several meV off.", "The magnetic order is undecided, since the lowest states are too close to rank with confidence. One of them has opposed spins and no net moment, and the values are for another. The spins lie 7.2 Å or more apart and hardly couple, so they would be paramagnetic at all but the lowest temperatures.", "This is the lowest state found from five collinear starts. The list's distances and energies, per V, are from rougher runs with fewer k-points, on the structure relaxed from parallel spins. With the full k-points, and relaxed only where that promised a gain, the best other state lies 0.4 meV per V higher. The gap depends on the order: in r²SCAN+U+rVV10 and on the same k-points, another state, with opposed spins and no net moment, has a gap that is 0.19 eV wider. The list leaves out the state without moments, which lies at +836.", "The electrons with a U may settle in several states, and this is the lowest that a search found in this cell. The orbitals with a U have less symmetry than the starting structure, and the atoms were free to follow. A run that starts from free atoms' orbitals, with high parallel spins, ends instead in a metal. That lies 30 meV per atom above the lowest state that a search of the orbitals finds, with both on a starting guess that a learned potential had relaxed and DFT hadn't."]}}